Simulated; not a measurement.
{"material": "amorphous In₈₈Si₆Zn₆ oxide", "nominal_atomic_percent": {"In": 35.2, "O": 60.0, "Si": 2.4, "Zn": 2.4}, "how_its_cells_were_made": "The learned potential PET-MAD-S 1.6 cooled 6 melts of about 101 atoms (starting temperature 3000 to 3500 K) at 65 to 210 K/ps, with its pressure corrected to DFT's, to 45% of their starting temperature, and then to 300 K in a few ps. VASP, in r²SCAN+rVV10 without spin, then relaxed each glass's atoms and volume at 0 K. Springs kept the hot anions from pairing. So fast a quench leaves more disorder than a real glass has, and the composition may really crystallise or unmix.", "cells": 6, "density": {"method": "The volume that VASP's r²SCAN+rVV10 gave after the learned potential's quench.", "known_error": "It was 4% from the measured density (root mean square) in 45 oxide glasses and dense films.", "g_per_cm3": 6.58}, "thermal_conductivity": {"method": "Calculated by the harmonic theory of Allen and Feldman, in r²SCAN+rVV10 without spin, by our plane-wave PAW DFT code. That relaxed each cell's atoms again at its volume, to 0.003 eV/Å, and found its force constants by perturbation theory, at 500 eV and Γ. They were interpolated to 4×4×4 wavevectors, with the long-ranged forces of the Born charges. A mode's diffusivity sums its couplings to the others by the heat flux, and we gave that sum's delta function a Gaussian's standard deviation of 0.97 to 1 meV, which is four spacings of the lower half of the modes. The modes have Bose–Einstein statistics, and the structure is frozen at every temperature. Anharmonicity, the long free paths of sound waves, any electrons' heat and a film's interfaces are left out.", "known_error": "It usually reads low, and it failed its check on films. For about 55 bulk oxide glasses at room temperature, it gave a median 0.8 of the measured value, and 0.65 to 1.1 for eight in ten. About a quarter of those were measured as diffusivities, which we multiplied by our own heat capacities. For 19 oxide and nitride films the median was 0.8 too, but that range was 0.5 to 1.6, and it predicted the changes between one laboratory's films no better than assuming none. In–Zn and In–Ga–Zn oxides read 0.45 to 0.75, and no oxide of Hf or Zr could be checked. Other temperatures are nearly unchecked, and the cold values can be much lower still, as Si₃N₄'s was at 100 K.", "numerical_tests": "In tests on three to fourteen oxide cells each, other k-points, a higher cutoff or HSE06 moved the value at 300 K by under 2%. Twice the atoms moved Al₂O₃'s by 2%, and SiO₂'s by −1 ± 8%. VASP's force constants, with our own sum, agreed within 3% in two cells.", "cautions": ["Some of these results are doubtful; see the notes after them."], "at_300_k_w_per_m_k": 0.76, "its_standard_error_over_the_cells": 0.02, "by_cell_at_300_k_w_per_m_k": {"1": 0.787, "2": 0.726, "3": 0.815, "4": 0.776, "5": 0.727, "6": 0.732}, "thermal_diffusivity_at_300_k_mm2_per_s": 0.309, "by_temperature_w_per_m_k": {"100 K": 0.439, "150 K": 0.57, "200 K": 0.66, "250 K": 0.72, "300 K": 0.76, "400 K": 0.809, "500 K": 0.835, "600 K": 0.85}, "notes_on_the_results": {"cautions": ["In cell 4, the Bragg reflections are near or over our limit for a glass, so there may be some crystalline order.", "In cell 5, some interpolated modes away from Γ are imaginary, and are left out."]}}, "minimum_thermal_conductivity": {"method": "Cahill and Pohl's formula, for comparison, with the speeds of sound from Voigt's averages of VASP's r²SCAN+rVV10 elastic constants. For those a learned potential proposed how the ions follow a strain.", "known_error": "For about 75 oxides and nitrides, the value at 300 K was a median 1.0 times the measured one, and 0.7 to 1.6 for eight in ten. Such cells' Young's moduli average about a fifth under the measured ones, so the speeds are probably a tenth low.", "longitudinal_and_transverse_speeds_km_per_s": [5.14, 2.55], "at_300_k_w_per_m_k": 0.91, "at_high_temperature_w_per_m_k": 1.0}, "thermodynamics": {"method": "Our harmonic sums over the same r²SCAN+rVV10 modes of our DFT code, at constant volume.", "known_error": "They weren't checked against measurements. They leave out anharmonicity, expansion, the glass transition and the configurational entropy.", "heat_capacity_j_per_g_k": {"100 K": 0.17, "150 K": 0.246, "200 K": 0.303, "250 K": 0.344, "300 K": 0.374, "400 K": 0.411, "500 K": 0.432, "600 K": 0.445}, "vibrational_entropy_at_300_k_j_per_k_and_mole_of_atoms": 22.0, "zero_point_energy_mev_per_atom": 62.7}, "vibrations": {"method": "Our sums over the same harmonic r²SCAN+rVV10 modes and Allen–Feldman diffusivities of our DFT code, with the cells pooled. A participation ratio is 1 where all atoms share a mode's energy equally.", "known_error": "They weren't checked against measurements. In four cells of various glasses, VASP's wavenumbers agreed within about 5 cm⁻¹ (root mean square). So small a cell describes the lowest band poorly, and overstates a localised mode's participation ratio.", "columns": ["per cent of the modes", "their mean diffusivity in mm²/s", "per cent of the conductivity at 300 K", "their mean participation ratio at Γ", "per cent of the infrared intensity at Γ, by the Born charges of every cell"], "by_wavenumber_per_cm": {"0 to 100": [11.7, 0.523, 25.1, 0.26, 1.5], "100 to 200": [22.1, 0.393, 34.4, 0.33, 6.9], "200 to 300": [15.2, 0.221, 12.5, 0.33, 14.8], "300 to 400": [13.2, 0.231, 10.0, 0.27, 25.5], "400 to 500": [13.7, 0.255, 9.9, 0.27, 24.7], "500 to 600": [12.9, 0.208, 6.4, 0.24, 11.8], "600 to 700": [7.2, 0.107, 1.6, 0.11, 5.1], "700 to 800": [0.8, 0.018, 0.0, 0.02, 0.8], "800 to 900": [1.5, 0.017, 0.0, 0.03, 3.2], "900 to 1000": [1.5, 0.041, 0.1, 0.04, 5.3], "1000 to 1100": [0.1, 0.022, 0.0, 0.03, 0.4]}}, "dielectric_response": {"method": "Perturbation theory in r²SCAN+rVV10 by our DFT code, on a shifted 2×2×2 mesh, with the ions' part from the harmonic modes at Γ. One soft mode can dominate that part in a cell, so these are medians over every cell.", "known_error": "These weren't themselves checked against measurements. In 356 oxide cells both constants were a median 2% above those of a method in VASP, whose static constant erred by about 25% against measured oxides. That one was 1.6 to 1.8 times too high for five of nine films with much La or Zr, and only 0.4 to 0.6 of the four highest measured constants, those of Nb₂O₅, SrTa₂O₆, LaLuO₃ and a bismuth borate.", "electronic_dielectric_constant": 4.34, "static_dielectric_constant": 16.0, "mean_born_charges_e": {"In": 3.25, "O": -2.11, "Si": 3.25, "Zn": 2.15}}, "notes_on_the_results": {"remarks": ["1 of the 6 melts showed Bragg peaks at first, and ended amorphous only when cooled again, faster."]}, "run_times": ["r²SCAN+rVV10 relaxation, perturbation theory with a field and Allen–Feldman sums in our DFT code, 6 runs (98 to 103 atoms): 652 to 754 s each on 16 vCPUs (AMD EPYC)."]}